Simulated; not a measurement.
{"formula": "CdS", "space_group": "F-43m", "property": "a dopant's or impurity's charge states, levels and formation energy", "of": {"defect": "Sn on Cd's site"}, "series": ["Guests on Cd's site in CdS (F-43m)", "Sn on Cd's site in different crystals"], "results": {"r²SCAN": {"method": {"name": "r²SCAN supercell at one k-point, searched from several starting structures in PBEsol, corrected for its size, and set against HSE06's band edges, with the energies of the states that are stable or nearly so from a larger supercell of 128 atoms", "program": "VASP 6.6.1 for the supercells and the alignment of the band edges, and our DFT code for the host's permittivities, gap in HSE06 and competing phases, with our own scripts for the search, the relaxations and the size correction", "known_error": "As it's run here, against 16 measured levels of s and p elements on a site (12 in Si or Ge), this method was 0.09 eV off on average, or 7% of the gap (34% at worst), where guessing mid-gap is 31% off. That passed our mark. It gave no value for 2 more. The tests of the method as it's run here weren't blind: the calculation, and our rules for which values count, were refined after results on those cases had been seen, though nothing was fitted to them. Formation energies were checked only for 8 interstitial 3d metals in Si, and were 0.43 eV (16%) from measured ones on average, and mostly too low.", "formation_energies": "They are VASP's, all raised by 0.01 eV, which is our DFT code's difference from it on single points at a charge of +2, each with its own elements. That is because VASP's PAW files here are lighter."}, "values": {"host_band_gap_in_HSE06_eV": 2.11, "stable_charges": null, "transition_levels": [{"charges": "+2/+1", "above_valence_band_eV": null, "below_conduction_band_eV": null}, {"charges": "+1/0", "above_valence_band_eV": null, "below_conduction_band_eV": null}], "formation_energy_with_fermi_level_at_valence_band_top_eV": {"+2": -1.9, "+1": null, "0": 1.02}, "formation_energy_with_fermi_level_in_mid_gap_eV": null, "growth_for_these_energies": {"favours_the_defect": "most", "chemical_potentials_from_elements_at_0_K_eV": {"Sn": -0.47, "Cd": -1.11}, "in_equilibrium_with": ["solid SnS from the Materials Project"]}, "unpaired_electrons": {"+2": 0, "+1": 1, "0": 0}}, "bader_charges": {"method": "Bader's partition of r²SCAN's density in our DFT code, on VASP's structures and spins, in units of e. They are usually much smaller than formal charges.", "by_the_cell's_charge": {"+2": {"guest": 1.65, "atom_that_it_replaces": 0.94, "nearest_neighbours": [{"element": "S", "count": 4, "mean_charge": -0.89, "in_the_perfect_crystal": -0.94}]}, "0": {"guest": 1.07, "atom_that_it_replaces": 0.94, "nearest_neighbours": [{"element": "S", "count": 4, "mean_charge": -0.96, "in_the_perfect_crystal": -0.94}]}}}, "second_code": {"method": "Our DFT code repeated the stable states in r²SCAN as single points on VASP's structures and spins, with its own PAW files and its own energies of the elements. It then searched each for a lower electronic state, with the spin free and the atoms held. The structures, the band edges, any change in a larger supercell and any hydrogen-like estimate are taken from the first calculation, so those aren't checked. For a localised carrier only the closed shell at its structure was repeated, since its energy is taken from that.", "search_by_charge": {"+2": "It found no state more than 0.05 eV lower.", "0": "It found no state more than 0.05 eV lower."}}}, "HSE06": {"method": {"name": "HSE06 supercell at one k-point, with the atoms relaxed from where r²SCAN left them after a search in PBEsol, and corrected for its size, with r²SCAN's changes of energy in a larger supercell of 128 atoms", "program": "Our DFT code, after the semilocal runs in VASP 6.6.1, with our own scripts for the search, the relaxations and the size correction", "known_error": "As it's run here, against 18 measured levels of s and p elements on a site (13 in Si or Ge), this method was 0.08 eV off on average, or 9% of the gap (36% at worst), and mostly too high, where guessing mid-gap is 32% off. That passed our mark. The tests of the method as it's run here weren't blind: the calculation, and our rules for which values count, were refined after results on those cases had been seen, though nothing was fitted to them."}, "values": {"host_band_gap_eV": 2.11, "stable_charges": [2, 1, 0], "further_charges_may_be_stable": true, "transition_levels": [{"charges": "+2/+1", "above_valence_band_eV": 1.47, "below_conduction_band_eV": 0.64}, {"charges": "+1/0", "above_valence_band_eV": 1.54, "below_conduction_band_eV": 0.57}], "capture_of_a_carrier": {"charge_before": 1, "captures": "hole", "zero_phonon_line_eV": 1.47, "relaxation_energy_eV": 0.76, "mean_phonon_energy_meV": 32, "huang_rhys_factor": 23.6, "classical_barrier_to_nonradiative_capture_eV": 0.17, "emission_peak_if_radiative_eV": 0.72, "emission_width_at_300_K_eV": 0.49}}}, "DD-RSH-CAM": {"method": {"name": "DD-RSH-CAM supercell at one k-point, with the atoms relaxed from where r²SCAN left them after a search in PBEsol, and corrected for its size, with r²SCAN's changes of energy in a larger supercell of 128 atoms", "program": "Our DFT code, after the semilocal runs in VASP 6.6.1, with our own scripts for the search, the relaxations and the size correction", "known_error": "As it's run here, against 16 measured levels of s and p elements on a site (13 in Si or Ge), this method was 0.10 eV off on average, or 10% of the gap (42% at worst), and mostly too high, where guessing mid-gap is 31% off. That passed our mark. It gave no value for 2 more. The tests of the method as it's run here weren't blind: the calculation, and our rules for which values count, were refined after results on those cases had been seen, though nothing was fitted to them."}, "values": {"host_band_gap_eV": 2.68, "stable_charges": [2, 1, 0], "further_charges_may_be_stable": true, "transition_levels": [{"charges": "+2/+1", "above_valence_band_eV": 1.92, "below_conduction_band_eV": 0.76}, {"charges": "+1/0", "above_valence_band_eV": 1.99, "below_conduction_band_eV": 0.69}], "capture_of_a_carrier": {"charge_before": 1, "captures": "hole", "zero_phonon_line_eV": 1.92, "relaxation_energy_eV": 0.69, "mean_phonon_energy_meV": 34, "huang_rhys_factor": 20.6, "classical_barrier_to_nonradiative_capture_eV": 0.55, "emission_peak_if_radiative_eV": 1.23, "emission_width_at_300_K_eV": 0.48}}}}, "agreement": "The functionals HSE06 and DD-RSH-CAM agree that this defect can turn positive (a donor level), and that it is stable at a charge of +2, +1 and 0. A level counts here however deep it is, and needn't dope the crystal. Further charges may be stable in each. The defect has no settled list of charges in r²SCAN. Of the levels that can be compared, (+2/+1) differs most: HSE06 and DD-RSH-CAM put it 70% and 72% of the way up their gaps, and differ by 2% of the gap. Levels that aren't settled in r²SCAN are left out of this comparison, and may differ more. These results aren't independent: the hybrids start from r²SCAN's structures and spins, or from each other's, and try no other charge, and r²SCAN takes HSE06's band edges.", "formation_energy_from_the_elements_in_mid_gap": {"about": "The guest comes from its element at 0 K, and any atom that it replaces returns to its own, so no compound limits their chemical potentials. The Fermi level is in the middle of HSE06's gap, and each method has its own lowest charge there. The elements have r²SCAN's structures and magnetic orders in each method, but for weak moments and moves worth under 0.05 eV, and any change that r²SCAN found in a larger supercell is added in each. Unless it's noted otherwise, the r²SCAN and rev-vdW-DF2 values are VASP's, shifted by our DFT code's difference from it on single points in r²SCAN. The HSE06 value comes from the same code and supercells as its levels, with no dispersion forces. The rev-vdW-DF2 value comes from single points in VASP on r²SCAN's structures and spins, at each charge within 0.5 eV of the lowest in r²SCAN. HSE06's and rev-vdW-DF2's formation energies haven't been checked against measurements.", "r²SCAN": {"no_value": "It isn't settled in this method."}, "HSE06": {"program": "our DFT code", "charge": 2, "energy_eV": 0.79, "by_charge_with_fermi_level_at_valence_band_top_eV": {"+2": -1.32, "+1": 0.15, "0": 1.69}}, "rev-vdW-DF2": {"no_value": "It isn't settled in this method."}}, "explaining_quantities": {"about": "These are for the first supercell, and the charges that came out stable, except those whose energy is only an estimate. Each functional relaxes from the last one's structure, and stops once it's predicted to gain under 8 meV more (16 in r²SCAN, after its first step), so distances may be a few hundredths of an Å off its own minimum, or still the last one's. One k-point can split bonds that should be equal, by as much as 6% for a soft centre in a narrow gap, and so a splitting of that size doesn't show a real distortion. A guest's move off its site may be false too. Orbitals are Kohn–Sham ones at the supercell's one k-point, which misses the band edges, and count from that functional's own valence-band top with no correction for the cell's charge, so they aren't transition levels. The nearest atoms needn't all be bonded.", "host_band_edges_on_r²SCAN's_structure_with_the_mean_potentials_aligned": {"r²SCAN": {"valence_band_top_eV": 0.0, "conduction_band_bottom_eV": 1.53}, "HSE06": {"valence_band_top_eV": -0.39, "conduction_band_bottom_eV": 1.72}}, "host_static_permittivity_in_r²SCAN_principal_values": [9.1, 9.1, 9.1], "r²SCAN": {"moments_and_shares": "within VASP's atomic spheres", "nearest_atoms_of_the_replaced_atom_Å": {"S": [2.54, 2.54, 2.55, 2.55]}, "by_charge": {"+2": {"is_settled": false, "nearest_atoms_Å": {"S": [2.42, 2.42, 2.42, 2.42]}, "guest_off_its_site_Å": 0.0, "largest_move_of_a_host_atom_Å": 0.13, "the_cell's_moment_μB": 0, "highest_filled_orbital": {"eV": -0.15, "percent_on_the_guest": 0}, "lowest_empty_orbital": {"eV": 1.83, "percent_on_the_guest": 26}}, "+1": {"is_settled": false, "nearest_atoms_Å": {"S": [2.57, 2.58, 2.59, 2.6]}, "guest_off_its_site_Å": 0.05, "largest_move_of_a_host_atom_Å": 0.08, "percent_of_the_trapped_carrier_on_the_guest": 30}, "0": {"is_settled": false, "no_atom_moved_in_this_functional": true, "nearest_atoms_Å": {"S": [2.7, 2.7, 2.72, 2.74]}, "guest_off_its_site_Å": 0.22, "largest_move_of_a_host_atom_Å": 0.33, "the_cell's_moment_μB": 0, "highest_filled_orbital": {"eV": 1.15, "percent_on_the_guest": 28}, "lowest_empty_orbital": {"eV": 2.5, "percent_on_the_guest": 2}}}}, "HSE06": {"moments_and_shares": "Hirshfeld's and Voronoi's, in our DFT code", "nearest_atoms_of_the_replaced_atom_Å": {"S": [2.54, 2.54, 2.55, 2.55]}, "by_charge": {"+2": {"nearest_atoms_Å": {"S": [2.44, 2.44, 2.44, 2.44]}, "guest_off_its_site_Å": 0.01, "largest_move_of_a_host_atom_Å": 0.11, "the_cell's_moment_μB": 0, "highest_filled_orbital": {"eV": -0.18, "percent_on_the_guest": 0}, "lowest_empty_orbital": {"eV": 2.42, "percent_on_the_guest": 19}}, "+1": {"no_atom_moved_in_this_functional": true, "nearest_atoms_Å": {"S": [2.57, 2.58, 2.59, 2.6]}, "guest_off_its_site_Å": 0.05, "largest_move_of_a_host_atom_Å": 0.08, "the_cell's_moment_μB": 1, "moment_on_the_guest_μB": 0.22, "highest_filled_orbital": {"eV": 1.28, "percent_on_the_guest": 24}, "lowest_empty_orbital": {"eV": 2.18, "percent_on_the_guest": 22}}, "0": {"nearest_atoms_Å": {"S": [2.7, 2.7, 2.75, 2.76]}, "guest_off_its_site_Å": 0.22, "largest_move_of_a_host_atom_Å": 0.35, "the_cell's_moment_μB": 0, "highest_filled_orbital": {"eV": 1.21, "percent_on_the_guest": 22}, "lowest_empty_orbital": {"eV": 3.1, "percent_on_the_guest": 2}}}}, "DD-RSH-CAM": {"moments_and_shares": "Hirshfeld's and Voronoi's, in our DFT code", "nearest_atoms_of_the_replaced_atom_Å": {"S": [2.54, 2.54, 2.55, 2.55]}, "by_charge": {"+2": {"nearest_atoms_Å": {"S": [2.42, 2.43, 2.43, 2.43]}, "guest_off_its_site_Å": 0.01, "largest_move_of_a_host_atom_Å": 0.12, "the_cell's_moment_μB": 0, "highest_filled_orbital": {"eV": -0.2, "percent_on_the_guest": 0}, "lowest_empty_orbital": {"eV": 3.1, "percent_on_the_guest": 17}}, "+1": {"nearest_atoms_Å": {"S": [2.55, 2.55, 2.57, 2.57]}, "guest_off_its_site_Å": 0.06, "largest_move_of_a_host_atom_Å": 0.08, "the_cell's_moment_μB": 1, "moment_on_the_guest_μB": 0.22, "highest_filled_orbital": {"eV": 1.56, "percent_on_the_guest": 25}, "lowest_empty_orbital": {"eV": 2.93, "percent_on_the_guest": 21}}, "0": {"no_atom_moved_in_this_functional": true, "nearest_atoms_Å": {"S": [2.7, 2.7, 2.72, 2.74]}, "guest_off_its_site_Å": 0.22, "largest_move_of_a_host_atom_Å": 0.33, "the_cell's_moment_μB": 0, "highest_filled_orbital": {"eV": 1.44, "percent_on_the_guest": 23}, "lowest_empty_orbital": {"eV": 3.72, "percent_on_the_guest": 2}}}}}, "structure": {"host": {"relaxed_in": "r²SCAN", "relaxed_by": "our DFT code", "cell": {"a": 5.878}, "sites": [["Cd", "4a", 0, 0, 0], ["S", "4c", 0.25, 0.25, 0.25]], "starting_structure": "a measured one from the Crystallography Open Database"}, "defect_in_r²SCAN": {"supercell_vectors_Å": [[-8.816, 0.0, 8.816], [0.0, 8.816, 8.816], [-8.816, 8.816, 0.0]], "the_16_nearest_atoms_from_the_guest_by_charge_Å": {"+2, not settled": [["S", 1.4, 1.39, 1.4], ["S", -1.4, 1.39, -1.4], ["S", -1.39, -1.41, 1.4], ["S", 1.4, -1.41, -1.39], ["Cd", 2.98, -0.05, 2.98], ["Cd", -2.98, -2.98, -0.06], ["Cd", 2.98, -2.98, 0.06], ["Cd", -2.98, 0.06, 2.98], ["Cd", -0.06, -2.98, -2.98], ["Cd", 0.06, -2.99, 2.98], ["Cd", -2.98, -0.05, -2.98], ["Cd", 0.05, 2.98, -2.99], ["Cd", -0.06, 2.99, 2.99], ["Cd", 2.99, 2.99, -0.06], ["Cd", 2.99, 0.06, -2.99], ["Cd", -2.99, 2.99, 0.06]], "+1, not settled": [["S", -1.47, 1.51, -1.47], ["S", 1.47, 1.53, 1.46], ["S", 1.51, -1.46, -1.53], ["S", -1.53, -1.46, 1.51], ["Cd", 0.01, -2.93, 2.97], ["Cd", 2.97, -2.92, 0.01], ["Cd", 2.96, 0.02, 2.95], ["Cd", -0.03, -2.93, -2.99], ["Cd", -2.99, -2.93, -0.03], ["Cd", -2.97, 0.02, -2.97], ["Cd", -2.99, 0.09, 2.98], ["Cd", 2.98, 0.09, -3.0], ["Cd", -0.05, 3.02, 2.96], ["Cd", 2.97, 3.02, -0.05], ["Cd", -2.97, 3.02, 0.03], ["Cd", 0.04, 3.02, -2.98]], "0, not settled": [["S", -1.46, 1.69, -1.51], ["S", 1.48, 1.74, 1.43], ["S", 1.62, -1.37, -1.71], ["S", -1.71, -1.41, 1.61], ["Cd", -0.04, -2.77, 2.93], ["Cd", 2.97, -2.76, -0.09], ["Cd", -3.02, -2.78, -0.04], ["Cd", 2.92, 0.22, 2.87], ["Cd", 0.0, -2.76, -3.05], ["Cd", -2.93, 0.21, -2.98], ["Cd", -3.04, 0.24, 2.96], ["Cd", -0.04, 3.16, 2.89], ["Cd", 2.99, 0.24, -3.06], ["Cd", -2.94, 3.14, -0.03], ["Cd", 2.94, 3.16, -0.09], ["Cd", 0.02, 3.14, -2.99]]}}}, "notes": {"on all the methods": ["Charges from +2 to 0 were calculated, in a supercell of 54 atoms whose images lie 12.5 Å apart. There, at one mean-value k-point, away from Γ, VASP relaxed 23 defect structures with PBEsol, and then, with r²SCAN, the best at each charge that the defect held. A relaxation stops, often at its first step in the second functional, once it is predicted to gain under 4 meV more in the first or 8 meV in the second (16 after its first step), and that gain is counted. One that runs out of steps may have up to 50 meV left. The size correction (after Kumagai and Oba) uses a static permittivity of 9.1. Of the structures in PBEsol, 12 began from random distortions, at charges of +2, +1 and 0. Where PBEsol left other forms near the best there, the lowest few were relaxed in r²SCAN too. That stage found no clearly lower state that is counted.", "No run was made at a negative charge, since the search stops where PBEsol shows no level of the defect's own for more electrons, so such a state isn't ruled out.", "Only the nearest neighbours are listed, so longer bonds may be left out.", "Every value leaves out spin–orbit coupling, which in r²SCAN narrows the host's gap by 0.02 eV (1%).", "The host was relaxed with its symmetry kept. On a coarser k-mesh that both codes took, VASP's gap with the supercell's PAW files differs from our DFT code's in HSE06 by −0.006 eV (−0.3%), and in DD-RSH-CAM by +0.008 eV (+0.3%).", "DD-RSH-CAM's share of exact exchange comes from the electronic permittivity in r²SCAN, and wasn't made self-consistent. Fitted to the screening in the random-phase approximation on r²SCAN's bands, its inverse range is 1.23 Å⁻¹.", "The search can still miss a lower structure. In 91 settled defects of a random sample, twelve further random starting structures at each charge that they held lowered the least energy at some Fermi level by over 0.1 eV in 11, in r²SCAN's first supercell. The median of those falls was 0.4 eV (17% of the gap), and the largest 1.9 eV. Counting unstable charges too, 27 of 424 states fell by over 0.1 eV. This record's values include no such further random structures.", "To scale any error here, 0.1 eV is 4.7% of this crystal's gap in HSE06. The tests and other runs of ours that the methods' notes cite mostly used earlier builds of the programs."], "on r²SCAN": ["Aligned by the mean electrostatic potential, HSE06's valence-band top lies 0.39 eV below r²SCAN's, and its conduction-band bottom 0.19 eV above r²SCAN's, whose gap is 1.53 eV with the supercell's settings. Unless it is said below, a deep level stays put while those edges move, so its depth changes by that edge's shift.", "With r²SCAN, VASP also relaxed the states that are stable or nearly so in a larger supercell, of 128 atoms whose images lie 16.6 Å apart, and corrected them likewise. That changed their energies by 0.00 eV at +2, 0.00 eV at +1, +0.01 eV at +1 with the electron trapped and 0.00 eV at 0. The results include those changes, while the structures and the relaxation that follows a capture are the first cell's. Any other charge takes the change of the nearest one that was repeated without a trapped carrier. Counting from the valence-band top, the first cell alone gave (+2/+1) at 1.10 eV; (+1/0) unsettled at 1.82 eV. Not all of that is settled.", "The charges' crossing (+2/0) lies 1.46 eV above the valence-band top.", "At a charge of +2, it has 4 S at 2.42 Å, where Cd had 4 S at 2.55 Å. At a charge of 0, it has 4 S at 2.70 to 2.74 Å, where Cd had 4 S at 2.55 Å. At a charge of +1 the defect has the localised electron. 30% of its orbital is on one Sn, with 55% in all on four S nearby. The Sn's 4 bonds to S, of 2.42 Å, lengthen by 0.16 Å.", "The following capture's numbers are only for information, and aren't settled, since the energy of one of its two charges isn't. At a charge of +1 the defect can capture a hole from the valence-band top, which frees 1.11 eV. The atoms then move, by 2.4 amu^½ Å in mass-weighted distance, and give 0.66 eV to phonons, so the emission peaks at 0.45 eV. Of that relaxation, 0.14 eV is the correction for the cell's size, mostly for the ions' polarisation beyond it. The motion and its forces are only those within the cell. By the forces that set off that motion, the phonons' mean energy is 31 meV, and so the Huang–Rhys factor is 21. That makes the band 0.34 eV wide at half its height in the cold, and 0.46 eV at 300 K. The two states' parabolas cross 0.08 eV up, which is the classical barrier to capture without light. Any error in HSE06's gap passes into these energies.", "At a charge of +1 the electron is loosely trapped. In our tests such ones came out up to 1.1 eV deeper than in HSE06, so that charge's energy and levels aren't settled. That charge may be the lowest in mid-gap, so the energy there isn't settled.", "These numbers aren't settled, and are only for information. The charges that came out stable are +2, +1 and 0. With the Fermi level at the valence-band top, the formation energy came out at −0.79 eV at a charge of +1. A localised carrier's energy is from an orbital of the distorted cell without it, and moves with its band edge from r²SCAN to HSE06. Counted from the valence-band top, the runs put the level (+2/+1) at 1.11 eV and the level (+1/0) at 1.81 eV. In mid-gap the formation energy came out at 0.21 eV.", "With the Fermi level less than 0.95 eV above the valence-band top its energy is below zero, so it would form until it had pushed the Fermi level back.", "The chemical potentials rest on energies at 0 K in r²SCAN, by our DFT code, of the elements, the host and any competing phases, each relaxed within its symmetry and searched for lower magnetic states in small cells. Those phases were picked from lists of known and predicted crystals by earlier calculations and learned potentials' estimates, so one may have been missed. Unmeasured cells that seem to be only the host with a little of the guest weren't counted.", "The formation energy depends only on the difference between the two chemical potentials, and other pairs may give the same."], "on HSE06": ["Our DFT code then relaxed the perfect cell and four of the defect's structures in HSE06, on the same lattice. The perfect cell's atoms hardly moved. The valence-band top is the perfect cell's highest level, moved by HSE06's step from its k-point to the true top, and the gap of 2.1 eV is HSE06's by our DFT code.", "At each structure's end our DFT code searched for a lower electronic state, with the net spin free. The atoms were held in that search, so it can miss a state that is lower only once they have moved. For the states that count it found none more than 0.03 eV lower.", "With r²SCAN, VASP also relaxed the states that are stable or nearly so in a larger supercell, of 128 atoms whose images lie 16.6 Å apart, and corrected them likewise. That changed their energies by 0.00 eV at +2, +0.01 eV at +1 and 0.00 eV at 0. HSE06 wasn't run in that cell, and its energies at those charges are given the same changes. Any other charge takes the change of the nearest one that was repeated without a trapped carrier. Where its own electron is spread and not trapped, that state takes the change of the one without it.", "As the Fermi level rises through the gap, the defect's charge goes from +2 to +1, then 0. (+2/+1) lies 1.47 eV above the valence-band top and 0.64 eV below the conduction-band bottom. (+1/0) lies 1.54 eV above the valence-band top and 0.57 eV below the conduction-band bottom. No negative state was found to be stable in the gap.", "Counting from the valence-band top, the study from r²SCAN's energies, in the same gap, has (+2/+1) at 1.11 eV; (+1/0) unsettled at 1.81 eV. That study's energy at a charge of +1 isn't plain r²SCAN's, whose self-interaction tends to spread a carrier. The trapped electron's energy is taken from its orbital, as calculated in the same structure without that carrier. Not all of that study's levels are settled.", "At a charge of +2, it has 4 S at 2.44 Å, where Cd had 4 S at 2.55 Å. At a charge of +1, with one unpaired electron and 82% of the atoms' spin on one Sn and four S, it has 4 S at 2.57 to 2.60 Å, where Cd had 4 S at 2.55 Å. At a charge of 0, it has 4 S at 2.70 to 2.76 Å, where Cd had 4 S at 2.55 Å.", "The defect's own relaxation in HSE06 gained 0.01 eV at +2, 0.00 eV at +1 and 0.00 eV at 0. With self-interaction taken out, the study in r²SCAN traps an electron 0.99 eV from the conduction-band bottom, at a charge of +1. Methods can differ by half an eV or more on such a carrier, even on one structure.", "At a charge of +1 the defect can capture a hole from the valence-band top, which frees 1.47 eV. The atoms then move, by 2.6 amu^½ Å in mass-weighted distance, and give 0.76 eV to phonons, so the emission peaks at 0.72 eV. Of that relaxation, 0.15 eV is the correction for the cell's size, mostly for the ions' polarisation beyond it. The motion and its forces are only those within the cell. By the forces that set off that motion, the phonons' mean energy is 32 meV, and so the Huang–Rhys factor is 24. That makes the band 0.37 eV wide at half its height in the cold, and 0.49 eV at 300 K. The two states' parabolas cross 0.17 eV up, which is the classical barrier to capture without light. Any error in HSE06's gap passes into these energies. Stiff modes rule the phonons' mean energy, so the Huang–Rhys factor is a lower bound. This hybrid's light, as it's calculated here, wasn't checked against measurement.", "The charge +1 is stable by only 0.04 eV, which is within this method's error, so it may not be stable at all."], "on DD-RSH-CAM": ["Our DFT code then relaxed the perfect cell and four of the defect's structures in DD-RSH-CAM, on the same lattice. The perfect cell's atoms hardly moved. The valence-band top is the perfect cell's highest level, moved by DD-RSH-CAM's step from its k-point to the true top, and the gap of 2.7 eV is DD-RSH-CAM's by our DFT code. DD-RSH-CAM's share of exact exchange falls from 100% at short range to 18% at long range, which is the inverse of the crystal's electronic permittivity, and is half way between at 0.4 Å.", "At each structure's end our DFT code searched for a lower electronic state, with the net spin free. The atoms were held in that search, so it can miss a state that is lower only once they have moved. For the states that count it found none more than 0.03 eV lower.", "With r²SCAN, VASP also relaxed the states that are stable or nearly so in a larger supercell, of 128 atoms whose images lie 16.6 Å apart, and corrected them likewise. That changed their energies by 0.00 eV at +2, +0.01 eV at +1 and 0.00 eV at 0. DD-RSH-CAM wasn't run in that cell, and its energies at those charges are given the same changes. Any other charge takes the change of the nearest one that was repeated without a trapped carrier. Where its own electron is spread and not trapped, that state takes the change of the one without it.", "As the Fermi level rises through the gap, the defect's charge goes from +2 to +1, then 0. (+2/+1) lies 1.92 eV above the valence-band top and 0.76 eV below the conduction-band bottom. (+1/0) lies 1.99 eV above the valence-band top and 0.69 eV below the conduction-band bottom. No negative state was found to be stable in the gap.", "Counting from the valence-band top, the study from r²SCAN's energies, in HSE06's gap of 2.1 eV, has (+2/+1) at 1.11 eV; (+1/0) unsettled at 1.81 eV. That puts (+2/+1) 0.99 eV below HSE06's conduction-band bottom. That study's energy at a charge of +1 isn't plain r²SCAN's, whose self-interaction tends to spread a carrier. The trapped electron's energy is taken from its orbital, as calculated in the same structure without that carrier. Not all of that study's levels are settled.", "At a charge of +2, it has 4 S at 2.43 Å, where Cd had 4 S at 2.55 Å. At a charge of +1, with one unpaired electron and 82% of the atoms' spin on one Sn and four S, it has 4 S at 2.56 Å, where Cd had 4 S at 2.55 Å. At a charge of 0, it has 4 S at 2.70 to 2.74 Å, where Cd had 4 S at 2.55 Å.", "The defect's own relaxation in DD-RSH-CAM gained 0.00 eV at +2, 0.00 eV at +1 and 0.00 eV at 0. With self-interaction taken out, the study in r²SCAN traps an electron 0.99 eV from the conduction-band bottom, at a charge of +1. Methods can differ by half an eV or more on such a carrier, even on one structure.", "At a charge of +1 the defect can capture a hole from the valence-band top, which frees 1.92 eV. The atoms then move, by 2.5 amu^½ Å in mass-weighted distance, and give 0.69 eV to phonons, so the emission peaks at 1.23 eV. Of that relaxation, 0.15 eV is the correction for the cell's size, mostly for the ions' polarisation beyond it. The motion and its forces are only those within the cell. By the forces that set off that motion, the phonons' mean energy is 34 meV, and so the Huang–Rhys factor is 21. That makes the band 0.36 eV wide at half its height in the cold, and 0.48 eV at 300 K. The two states' parabolas cross 0.55 eV up, which is the classical barrier to capture without light. Any error in DD-RSH-CAM's gap passes into these energies. Stiff modes rule the phonons' mean energy, so the Huang–Rhys factor is a lower bound. This hybrid's light, as it's calculated here, wasn't checked against measurement.", "The charge +1 is stable by only 0.04 eV, which is within this method's error, so it may not be stable at all."]}, "run_times": ["HSE06 single point, with a search for lower states, in our DFT code, 2 runs (54 atoms): 104 to 143 s each on 8 vCPUs (AMD EPYC).", "HSE06 relaxation, with a search for lower states, in our DFT code, 5 runs (54 atoms): 67 to 726 s each on 8 vCPUs (AMD EPYC, Intel Xeon).", "HSE06 band edges of the host in our DFT code (2 atoms): 5 s on 16 vCPUs (AMD EPYC).", "DD-RSH-CAM single point, with a search for lower states, in our DFT code, 2 runs (54 atoms): 143 to 201 s each on 8 vCPUs (AMD EPYC, Intel Xeon).", "DD-RSH-CAM relaxation, with a search for lower states, in our DFT code, 5 runs (54 atoms): 152 to 1,137 s each on 8 vCPUs (AMD EPYC, Intel Xeon).", "DD-RSH-CAM band edges of the host in our DFT code (2 atoms): 7 s on 16 vCPUs (AMD EPYC).", "HSE06 single point of a reference in our DFT code, 2 runs (2 atoms): 12 to 17 s each on 8 vCPUs (AMD EPYC).", "r²SCAN single point, with a search for lower states, in our DFT code, 4 runs (54 atoms): 43 to 158 s each on 8 vCPUs (AMD EPYC, Intel Xeon).", "r²SCAN single point of a reference in our DFT code, 2 runs (2 atoms): 3 to 5 s each on 8 vCPUs (AMD EPYC)."]}